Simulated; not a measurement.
{"formula": "CaRh2TeO6", "space_group": "R3", "property": "refractive index and optical absorption", "method": {"name": "r²SCAN by independent particles, moved to HSE06's gap, without excitons, local fields, phonons or spin–orbit coupling", "program": "dft"}, "notes": ["The onsets share the error of HSE06's gap. In our tests on 13 compounds of Ru, Rh or Os without moments, to which it gave under 2.3 eV, HSE06's gap was always wider than the measured one, by 0.35 eV on average.", "Coordinates of k are in the reciprocal axes of the conventional cell."], "caution": "Some of these results are doubtful; see the notes after them.", "values": {"refractive_index_at_long_wavelengths": 2.81, "electronic_permittivity": 7.92, "refractive_index_at_589_nm": 3.2, "refractive_index_at_589_nm_by_polarisation": {"across c": 3.28, "along c": 3.01}, "birefringence_at_long_wavelengths": 0.186, "birefringence_at_589_nm": 0.269, "abbe_number": null, "onset_of_direct_absorption_at_1_per_μm_eV": 2.52, "onset_above_band_gap_eV": 0.55, "onset_of_direct_absorption_at_10_per_μm_eV": 2.68, "direct_absorption_at_589_nm_per_μm": 0, "efficiency_of_an_ideal_solar_cell_0.5_μm_thick_by_direct_absorption_percent": 9.2}, "structure": {"cell": {"a": 5.561, "c": 13.295}, "sites": [["Ca", "3a", 0, 0, 0], ["Rh", "3a", 0, 0, 0.2272], ["Rh", "3a", 0, 0, 0.7326], ["Te", "3a", 0, 0, 0.5141], ["O", "9b", 0.0642, 0.3481, 0.8072], ["O", "9b", 0.0928, 0.7133, 0.2912]], "relaxed_in": "r²SCAN", "starting_structure": "a calculated one from the Alexandria database"}, "ground_state": {"method": "r²SCAN", "program": "dft", "energy_above_hull_meV_per_atom": 103, "magnetic_order": "none"}, "notes_on_the_results": {"notes": ["The shift to HSE06's gap, of 1.32 eV, is probably set by d or f levels. It would then be false for the other transitions, and this spectrum far from the real one.", "Every transition is moved up by 1.32 eV, which makes the least direct gap 2.47 eV, as in HSE06. The band gap in HSE06 is 1.97 eV, and without phonons nothing is absorbed between the two.", "The transition across r²SCAN's least direct gap, at a point near k = (0, 0, 0.2), is forbidden or nearly so: its Kane energy 2|p|²/m is under 0.01 eV. The first transition at that point whose mean Kane energy is 1 eV or more lies 2.84 eV higher.", "The polarisations' onsets lie close together: their spread, from where one reaches 1 per μm to where all do, is 0.02 eV.", "Up to 9 eV, the mean ε₂, smoothed by 0.1 eV, has peaks of 11 at 3.5 eV and 7.7 at 6.1 eV.", "The mean index rises by 0.6699 from 656 to 486 nm, for an Abbe number of 3.3, which doesn't count, since the crystal absorbs at or near those wavelengths.", "Sunlight (AM1.5G) offers 15.3 mA/cm² above the band gap of 1.97 eV, of which a film 500 nm thick on a mirror, with no reflection at its front, absorbs 6.1 by direct transitions. With only the radiative loss of a perfect absorber with that gap, a film's efficiency would be 9.2%. With so indirect a gap a real film also absorbs with a phonon's help, as silicon does, and could be far more efficient. That is as uncertain as the absorption near the edge.", "The shift exceeds the gap that it corrects, so the strength of the absorption near the edge is uncertain. If p, d or f levels of Te form a band edge, spin–orbit coupling mixes them, which can brighten a weak or forbidden transition, though not one that parity forbids.", "The remaining notes are on the crystal's structure and ground state.", "In our tests on compounds of Rh, Ir, Pd, Pt or Au with oxygen or a halogen, so narrow a gap in r²SCAN was typically 45 to 65% narrower than HSE06's, which may itself be too wide."], "on_the_method": {"known_error": "In our test on pyrite, in which so large a shift was set by d levels, this method put the edge of absorption over 1 eV too high."}}, "run_times": {"this_property": ["HSE06 single point with band energies (10 atoms, 5×5×5 k-mesh, bands at 5 k-points): 27 s on 16 vCPUs (AMD EPYC).", "r²SCAN single point with independent-particle optics (10 atoms, 7×7×7 k-mesh, 91 bands, k·p interpolation between the k-points): 54 s on 4 vCPUs (AMD EPYC).", "r²SCAN single point with independent-particle optics (10 atoms, 7×7×7 k-mesh, 1 k-point for the optics, 29 empty bands): 30 s on 4 vCPUs (AMD EPYC).", "Together these used 13 vCPU-minutes."]}}